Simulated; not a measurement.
{"formula": "Y3Ni11Ge4", "space_group": "P6_3/mmc", "property": "relaxed structure and formation energy", "method": {"name": "r²SCAN", "program": "dft", "known_error": "On alloys and other crystals with few anions or none in our tests, it missed measured formation enthalpies by 0.05 eV per atom and volumes by 1.5% on average. Its competing phases and elements may have used any of our builds. Put on one zero, their energies agreed within 0.13 meV per atom in nine of ten, but about one magnetic run in fifty ended in another state."}, "notes": ["A learned potential took the relaxation's first steps, and DFT finished it. No distortion of lower symmetry was looked for, except any that an order of spins or orbitals brings, so the crystal may be unstable against one.", "The hull is built from a list of measured and predicted phases of these elements, in the same method. Most of those were relaxed by a learned potential and then loosely by DFT, which in a few left the potential's cell as it was.", "In our tests the cohesive energies of 22 transition metals missed by 0.4 eV per atom on average, and a compound carries its elements' errors in proportion.", "The states at the Fermi level are averaged over about 0.1 eV.", "A label such as Ni1 counts that element's sites, in the structure's order.", "The formation energy is relative to hcp Y (ferromagnetic in r²SCAN, unlike the real metal; the moments lower that metal by about 40 meV per Y atom), ferromagnetic fcc Ni and diamond Ge.", "Our list of phases has no other structure of this formula, so none was compared.", "The relaxed crystal is itself among the listed phases, one from the Materials Project."], "structure": {"cell": {"a": 8.265, "c": 8.504}, "sites": [["Y", "6h", 0.1951, 0.3902, 0.25], ["Ni", "4f", "1/3", "2/3", 0.5074], ["Ni", "6h", 0.5655, 0.131, 0.25], ["Ni", "12k", 0.1594, 0.3188, 0.5962], ["Ge", "2b", 0, 0, 0.25], ["Ge", "6g", 0.5, 0, 0]], "relaxed_in": "r²SCAN", "before_relaxation": {"source": "a calculated one from the Materials Cloud three-dimensional crystals database, as copied in the data set Massive Atomic Diversity", "space_group": "P6_3/mmc", "cell": {"a": 8.21, "c": 8.455}, "sites": [["Y", "6h", 0.1955, 0.391, 0.25], ["Ni", "4f", "1/3", "2/3", 0.5063], ["Ni", "6h", 0.5656, 0.1312, 0.25], ["Ni", "12k", 0.1581, 0.3162, 0.5957], ["Ge", "2b", 0, 0, 0.25], ["Ge", "6g", 0.5, 0, 0]]}}, "values": {"formation_energy_eV_per_atom": -0.404, "energy_above_hull_meV_per_atom": 123, "cohesive_energy_eV_per_atom": 4.8, "band_gap_eV": 0.0, "states_at_fermi_level_per_eV_per_atom": 0.83, "unenhanced_sommerfeld_coefficient_mJ_per_K2_per_mol_of_atoms": 1.95, "density_g_per_cm3": 7.94, "volume_Å3_per_atom": 13.97, "magnetic_order": "none", "dimensions_of_bonding": 3, "is_polar": false, "nearest_neighbours_Å": {"Ni–Ge": 2.32, "Ni–Ni": 2.51, "Y–Ge": 2.79}, "neighbours": {"Y": "5 Ge (1 at 2.79 and 4 at 3.07 Å), 10 Ni at 2.89 to 2.99 Å and 2 Y at 3.43 Å", "Ni1": "3 Ge at 2.39 Å, 6 Ni (3 at 2.52 and 3 at 2.60 Å) and 3 Y at 2.95 Å", "Ni2": "2 Ge at 2.32 Å, 8 Ni (2 at 2.51, 2 at 2.52 and 4 at 2.53 Å) and 2 Y at 2.90 Å", "Ni3": "6 Ni at 2.53 to 2.81 Å, 3 Ge (2 at 2.57 and 1 at 2.63 Å) and 3 Y (2 at 2.89 and 1 at 2.99 Å) [distorted icosahedron]", "Ge1": "6 Ni at 2.63 Å and 3 Y at 2.79 Å", "Ge2": "8 Ni (2 at 2.32, 2 at 2.39 and 4 at 2.57 Å) and 4 Y at 3.07 Å [icosahedron]"}, "lowest_mixture_of_other_formulas": [{"formula": "YNi4Ge", "space_group": "Cmmm", "share_of_atoms": 0.667, "formation_energy_eV_per_atom": -0.48, "structure_is_by_analogy": true}, {"formula": "YNi3Ge2", "space_group": "C2/m", "share_of_atoms": 0.333, "formation_energy_eV_per_atom": -0.621, "structure_is_from": "Alexandria"}], "energy_above_that_mixture_meV_per_atom": 123}, "notes_on_the_results": {"notes": ["No lower state came from starting with parallel or opposed spins."]}, "run_times": {"relaxation_and_ground_state": ["The learned potential PET-OMat, first guess at the structure, which DFT may not use (36 atoms): 12 s on 4 vCPUs (AMD EPYC).", "r²SCAN single point (36 atoms, 3×3×3 k-mesh, spin-polarised): 52 s on 4 vCPUs (AMD EPYC).", "r²SCAN single point, 21 runs: from 14 s (36 atoms, 100 k-points, light settings) to 2.0 min (36 atoms, 100 k-points, spin-polarised, light settings) on 16 vCPUs, summing to 17 min.", "r²SCAN relaxation (36 atoms, 5×5×5 k-mesh, 6 steps): 32 s on 16 vCPUs (AMD EPYC).", "r²SCAN single point with band energies (36 atoms, 5×5×5 k-mesh, bands at 58 k-points): 30 s on 16 vCPUs (AMD EPYC).", "Together these used 5.0 vCPU-hours."]}}